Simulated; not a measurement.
{"formula": "Sr5Te4Se", "space_group": "I4/mmm", "property": "Seebeck coefficient against doping and temperature", "of": {"carriers": "electrons"}, "method": {"name": "Boltzmann equation at a constant relaxation time, on HSE06's bands with spin–orbit coupling, as our own script fitted them to its levels and r²SCAN's", "program": "The DFT code and BoltzTraP2 26.3.1", "known_error": "In our only tests with gaps over 1 eV in r²SCAN, on three oxides and TiCoSb, whose gaps reach 2.2 eV, it fell short of all 14 measured coefficients, typically by a third. Our checks add no k-points between the lines that a note describes, so a value can occasionally be off by several times what they show, above all where many bands cross near an edge, as in a supercell."}, "notes": ["Each mass is that of one parabolic band with as many electrons and the same conductivity or Seebeck coefficient.", "The values without an axis are for grains of all orientations side by side.", "While one sign of carrier conducts, the coefficient depends on how the relaxation time changes with energy, and not on its length. The second set of values has scattering in proportion to the density of states, which in doped crystals missed measurements by more, nearly always falling short, and sometimes had the wrong sign.", "The highest power factor is sought among the dopings of 10¹⁷ to 10²¹ per cm³ that give the coefficient the carriers' own sign, and leave the Fermi level within 0.5 eV of the gap.", "Doping only moves the Fermi level in the static crystal's bands, which is crude at 10²¹ per cm³. Phonon drag and polarons are left out, and whether the crystal can be so doped or so heated isn't calculated.", "The remaining notes are on the crystal's structure and ground state.", "The gap in r²SCAN+rVV10 is typically 20 to 30% too narrow, by our tests.", "With spin–orbit coupling a gap in r²SCAN+rVV10 is usually too narrow, so it needn't be nearer the real one than the gap without."], "values": {"net_doping_per_cm3": [1e+18, 1e+19, 1e+20, 1e+21], "seebeck_coefficient_microvolt_per_K": {"300 K": [-473, -279, -111, -28], "600 K": [-566, -369, -183, -56], "900 K": [-621, -423, -232, -81]}, "seebeck_coefficient_with_scattering_by_density_of_states_microvolt_per_K": {"300 K": [-403, -218, -77, -16], "600 K": [-510, -315, -139, -32], "900 K": [-567, -370, -184, -49]}, "seebeck_coefficient_by_axis_microvolt_per_K": {"a": {"300 K": [-466, -274, -111, -28], "600 K": [-564, -367, -182, -55], "900 K": [-619, -422, -230, -80]}, "c": {"300 K": [-490, -292, -111, -30], "600 K": [-571, -373, -184, -57], "900 K": [-625, -427, -235, -83]}}, "conductivity_over_relaxation_time_1e18_per_ohm_m_s": {"300 K": [0.079, 0.79, 7.7, 67], "600 K": [0.076, 0.76, 7.4, 67], "900 K": [0.073, 0.73, 7.2, 66]}, "conductivity_over_relaxation_time_by_axis_1e18_per_ohm_m_s": {"a": {"300 K": [0.086, 0.85, 8.0, 69], "600 K": [0.08, 0.8, 7.8, 68], "900 K": [0.077, 0.77, 7.5, 68]}, "c": {"300 K": [0.065, 0.67, 7.0, 64], "600 K": [0.067, 0.68, 6.7, 64], "900 K": [0.066, 0.66, 6.6, 63]}}, "fermi_level_above_the_conduction_band_bottom_eV": {"300 K": [-0.07, 0.0, 0.09, 0.39], "600 K": [-0.2, -0.08, 0.06, 0.39], "900 K": [-0.36, -0.18, 0.02, 0.38]}, "conductivity_mass_in_electron_masses": {"300 K": [0.36, 0.36, 0.37, 0.42], "600 K": [0.37, 0.37, 0.38, 0.42], "900 K": [0.38, 0.39, 0.39, 0.43]}, "seebeck_mass_in_electron_masses": {"300 K": [0.85, 0.86, 0.88, 0.95], "600 K": [0.88, 0.88, 0.89, 0.94], "900 K": [0.89, 0.9, 0.9, 0.94]}, "highest_power_factor_over_relaxation_time_1e10_W_per_m_K2_s": {"300 K": 9.6, "600 K": 26, "900 K": 48}, "doping_at_that_power_factor_per_cm3": {"300 K": 7e+19, "600 K": 2e+20, "900 K": 4e+20}, "seebeck_coefficient_at_that_power_factor_microvolt_per_K": {"300 K": -135, "600 K": -132, "900 K": -132}, "gap_of_these_bands_eV": 2.17}, "structure": {"cell": {"a": 4.664, "c": 32.897}, "sites": [["Sr", "2a", 0, 0, 0], ["Sr", "4e", 0, 0, 0.2], ["Sr", "4e", 0, 0, 0.4043], ["Te", "4e", 0, 0, 0.099], ["Te", "4e", 0, 0, 0.3016], ["Se", "2b", 0, 0, 0.5]], "relaxed_in": "r²SCAN+rVV10", "starting_structure": "a calculated one from the Alexandria database"}, "ground_state": {"method": "r²SCAN+rVV10", "program": "dft", "energy_above_hull_meV_per_atom": 19, "magnetic_order": "none"}, "notes_on_the_results": {"notes": ["The bands are r²SCAN's, corrected by a fit to HSE06's own levels at 36 k-points. Near the edges the fit misses a point that is left out of it by about 2 meV, on average.", "The bands have a gap of 2.17 eV, against a gap of 1.87 eV in r²SCAN with spin–orbit coupling.", "The sums count the calculated bands' states within 1.2 eV of the band edges, with BoltzTraP2's limit on the Fermi function's argument (fd._FD_XMAX) set to 60. For the second set, our script finds the mean squared velocity at each energy in bins of 0.005 meV, on up to eight randomly shifted k-meshes.", "BoltzTraP2 interpolated the bands from 464 k-points that symmetry leaves distinct, and misses further points near the edges by about 1 meV. The crystal's lattice planes lie up to 16.4 Å apart, so each k-point near a band edge was put on a line of 16 across the zone, at right angles to those planes. As a check, the sums were repeated with lines of half as many, and with a Fourier series that is smoother from one line to the next, each time with other random shifts. That changes the given tables of Seebeck coefficients and conductivities by 5% or less, with a coefficient's size taken as at least 86 μV/K and at most 500."]}, "run_times": {"this_property": ["r²SCAN single point, 2 runs (10 atoms): 7 s (25 k-points) and 17 s (128 k-points) on 4 vCPUs (AMD EPYC).", "r²SCAN single point with band energies, 2 runs (10 atoms, 25 k-points): 17 s (bands at 24 k-points) and 18 s (bands at 49 k-points) on 4 vCPUs (AMD EPYC).", "r²SCAN+SOC single point with band energies, 5 runs (10 atoms, 25 k-points): from 8 s (bands at 6 k-points) to 42 s (bands at 66 k-points) on 16 vCPUs (AMD EPYC), summing to 1.8 min.", "r²SCAN+SOC single point with band energies (10 atoms, 25 k-points, bands at 4 k-points): 25 s on 4 vCPUs (AMD EPYC).", "Gaussian-process model of a hybrid's correction to the bands, 3 runs: 1 to 2 s each on 4 vCPUs (Intel Xeon), summing to 5 s.", "HSE06+SOC single point with band energies, 4 runs (10 atoms, 25 k-points, light settings): from 66 s to 2.6 min (both of those: bands at 9 k-points) on 32 vCPUs (AMD EPYC), summing to 7.2 min.", "r²SCAN+SOC single point with band energies, 3 runs (10 atoms, 25 k-points, bands at 107 k-points): 68 s to 1.7 min each on 16 vCPUs (Intel Xeon), summing to 4.1 min.", "BoltzTraP2, band interpolation and Boltzmann transport, 3 runs (10 atoms, 14 bands): from 19 s to 20 s (both of those: 464 irreducible k-points) on 4 vCPUs (AMD EPYC), summing to 58 s.", "Together these used 5.6 vCPU-hours."]}}